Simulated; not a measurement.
{"material": "amorphous La₅₄Hf₄₆ oxide", "family": "amorphous high-κ oxides", "design": {"base": "Hf", "second": "La", "second_percent": 54, "third": null, "third_percent": 0, "fourth": null, "fourth_percent": 0, "nitrogen": 0}, "nominal_atomic_percent": {"Hf": 16.85, "La": 19.78, "O": 63.37}, "method": "One cell of this glass, which learned potentials quenched from the melt and DFT then relaxed. One cell's values scatter about the glass's. Springs kept the hot anions from pairing. So fast a quench leaves more disorder than a real glass has, and the composition may really crystallise or unmix. VASP then calculated the cells in r²SCAN+rVV10 at one k-point, without spin. A cell counts as relaxed if no force is over 0.15 eV/Å. A learned potential proposes how the ions follow a strain or a field, and directions in which it slides are pinned. That can leave one cell's modulus a fifth too high. The moduli are Voigt's averages, an upper bound. Neighbours are counted within 1.32 times the cation's usual distance to its three nearest anions, and their means are over the cations. The mean bond length averages each kind of bond's median. The formation energy is from the elements' crystals and molecules, whose runs had their own cutoff and k-meshes, with no correction. The electrons' responses are plain r²SCAN's. The spectrum is of independent electrons on a finer mesh, with the empty bands raised by HSE06's shift. Tauc's line is fitted where α is 30,000 to 200,000 per cm, and no gap is given where it ends well below the cells' lowest transitions. The index is at 633 nm, from ε∞ in a finite field, with that spectrum's dispersion.", "check_against_measurements": {"summary": "Against measurements on dense films and bulk glasses of oxides and oxynitrides, this method's mean error, and its root-mean-square error in a change, were: density 1% low and 5% (45 cases); Young's modulus 18% low and 21% (29 cases); index 1% high and 3% (34 cases); dielectric constant κ 3% low and 37% (76 cases); Tauc gap 13% low and 23% (31 cases, and 1 with no value). Over amorphous materials of all sorts, they were 1% high and 2% for 50 bond lengths, and 1% high and 13% for 53 coordination numbers. No formation energy or thermal conductivity was compared.", "properties": {"density": {"bar": "met", "least_change_taken_as_resolved": "12%"}, "Young's modulus": {"bar": "missed, with an error in a change of 21% (23% among films), against a bar of 11% and 64% for predicting no change", "least_change_taken_as_resolved": "26%"}, "refractive index": {"bar": "missed, with an error in a change of 4.1% among films, against a bar of 3.5% and 19% for predicting no change", "least_change_taken_as_resolved": "7%"}, "dielectric constant κ": {"bar": "missed, with an error in a change of 37% (45% among films), against a bar of 15% and 90% for predicting no change", "least_change_taken_as_resolved": "57%"}, "Tauc gap": {"bar": "missed, with an error in a change of 23%, against a bar of 9% and 39% for predicting no change", "least_change_taken_as_resolved": "26%"}, "mean bond length": {"bar": "missed, with an error in a change of 2.7% among films, against a bar of 2% and 22% for predicting no change", "least_change_taken_as_resolved": "4%"}, "mean coordination number": {"bar": "missed, with an error in a change of 13% (15% among films), against a bar of 10% and 69% for predicting no change", "least_change_taken_as_resolved": "17%"}}}, "known_limit": "In the comparison with measurements, five of nine films with much La or Zr had a calculated κ of 1.6 to 1.8 times the measured one, though two of LaLuO₃ had a third too little. So a rise in κ that comes from adding either may not be real.", "atoms_in_the_cell": {"Hf": 17, "La": 20, "O": 64}, "density_g_per_cm3": 7.428, "youngs_modulus_gpa": 86.539, "mean_coordination": 6.432, "mean_bond_length_angstrom": 2.318, "formation_energy_ev_per_atom": -3.739, "static_dielectric_constant": 25.081, "refractive_index": 2.05, "tauc_gap_ev": 5.41, "bulk_modulus_gpa": 74.749, "shear_modulus_gpa": 33.105, "electronic_dielectric_constant": 4.079, "hse06_gap_between_levels_at_gamma_ev": 5.372, "failures": [], "structure_from_the_learned_potential": {"cubic_cell_side_angstrom": 11.556, "positions_angstrom": {"Hf": [[10.392, 7.402, 4.409], [4.869, 9.743, 1.015], [3.416, 10.52, 3.665], [9.126, 2.223, 1.219], [2.747, 6.558, 4.262], [8.278, 6.279, 6.476], [5.806, 8.36, 9.772], [7.327, 7.459, 0.943], [1.126, 7.491, 6.979], [9.439, 0.873, 8.25], [1.046, 1.595, 8.358], [9.932, 3.616, 9.489], [4.273, 2.978, 8.844], [0.282, 0.243, 11.158], [7.887, 9.809, 7.476], [1.424, 5.112, 9.859], [4.546, 5.611, 7.539]], "La": [[8.02, 9.76, 4.062], [9.951, 7.117, 9.379], [7.242, 3.328, 7.346], [6.555, 4.844, 3.662], [3.732, 6.383, 0.566], [0.511, 4.769, 2.086], [0.643, 1.203, 2.916], [1.916, 9.149, 9.771], [11.524, 10.464, 5.694], [5.731, 0.588, 5.88], [6.333, 0.462, 10.112], [3.298, 2.515, 0.581], [8.953, 2.117, 4.622], [8.962, 10.204, 0.185], [0.802, 8.793, 2.129], [4.44, 8.812, 6.447], [0.019, 4.223, 6.446], [6.686, 4.341, 11.165], [3.29, 3.128, 4.715], [5.98, 1.171, 2.406]], "O": [[2.349, 8.994, 7.476], [7.515, 5.679, 1.682], [5.825, 2.717, 4.663], [0.046, 9.84, 11.533], [1.53, 2.291, 6.536], [7.743, 0.829, 0.58], [1.377, 10.599, 3.671], [10.924, 5.219, 10.337], [3.119, 6.609, 6.359], [4.133, 8.729, 10.794], [9.801, 2.711, 7.31], [7.73, 2.848, 2.513], [10.418, 0.594, 1.113], [10.771, 1.527, 9.886], [2.134, 6.702, 2.302], [8.184, 2.256, 9.282], [6.603, 9.592, 11.279], [4.885, 0.151, 0.434], [8.699, 10.739, 9.206], [1.38, 5.007, 4.62], [8.885, 5.043, 8.372], [2.982, 9.645, 1.699], [8.144, 9.018, 1.937], [4.874, 4.375, 1.086], [5.89, 4.435, 8.807], [0.984, 5.775, 7.915], [7.964, 7.823, 7.94], [10.472, 2.906, 2.664], [3.691, 1.012, 3.367], [5.422, 7.806, 1.586], [6.023, 9.983, 8.548], [8.864, 7.922, 11.157], [5.392, 10.419, 2.891], [1.404, 11.426, 9.535], [1.736, 6.946, 10.612], [6.322, 6.68, 10.809], [5.219, 2.53, 10.607], [6.577, 9.836, 5.925], [2.609, 2.199, 9.556], [10.903, 6.672, 2.712], [7.483, 0.455, 4.027], [8.341, 7.246, 4.713], [11.55, 8.408, 8.354], [10.45, 9.245, 3.708], [0.35, 3.482, 8.769], [1.959, 4.41, 0.148], [4.749, 7.424, 8.389], [5.486, 1.565, 8.036], [3.498, 8.479, 4.296], [1.99, 3.081, 2.66], [10.4, 6.488, 6.312], [4.138, 3.718, 6.893], [11.211, 0.287, 7.533], [9.104, 3.585, 11.384], [3.394, 4.921, 9.213], [8.403, 4.455, 5.448], [6.275, 5.811, 6.425], [7.966, 0.551, 6.913], [10.657, 0.709, 4.609], [1.62, 0.911, 0.783], [3.838, 10.902, 5.612], [0.822, 7.842, 5.011], [9.381, 9.657, 6.183], [4.226, 5.274, 4.013]]}}, "structure_relaxed_by_dft": {"cubic_cell_side_angstrom": 11.519, "positions_angstrom": {"Hf": [[10.336, 7.417, 4.377], [4.845, 9.662, 0.956], [3.438, 10.482, 3.64], [9.077, 2.199, 1.204], [2.718, 6.548, 4.244], [8.278, 6.331, 6.506], [5.914, 8.275, 9.675], [7.31, 7.424, 0.948], [1.087, 7.466, 6.931], [9.393, 0.865, 8.246], [1.029, 1.624, 8.303], [9.887, 3.607, 9.471], [4.261, 2.985, 8.843], [0.322, 0.229, 11.078], [7.854, 9.796, 7.445], [1.419, 5.051, 9.816], [4.521, 5.592, 7.503]], "La": [[7.996, 9.761, 4.037], [10.029, 7.093, 9.387], [7.204, 3.359, 7.276], [6.545, 4.89, 3.702], [3.73, 6.349, 0.515], [0.471, 4.756, 2.036], [0.547, 1.156, 2.881], [1.97, 9.11, 9.694], [11.491, 10.428, 5.687], [5.694, 0.601, 5.85], [6.305, 0.43, 10.041], [3.269, 2.506, 0.618], [8.862, 2.162, 4.591], [8.968, 10.148, 0.161], [0.806, 8.747, 2.098], [4.414, 8.79, 6.426], [11.353, 4.27, 6.416], [6.666, 4.284, 11.184], [3.117, 3.15, 4.761], [5.967, 1.129, 2.313]], "O": [[2.309, 8.999, 7.396], [7.523, 5.666, 1.73], [6.247, 2.803, 4.987], [0.061, 9.793, 11.447], [1.467, 2.298, 6.453], [7.717, 0.802, 0.547], [1.402, 10.588, 3.663], [10.914, 5.147, 10.392], [3.069, 6.59, 6.349], [4.173, 8.636, 10.714], [9.735, 2.668, 7.276], [7.636, 2.864, 2.431], [10.397, 0.595, 1.056], [10.769, 1.539, 9.837], [2.127, 6.663, 2.28], [8.15, 2.243, 9.265], [6.6, 9.505, 11.226], [4.855, 0.111, 0.393], [8.663, 10.699, 9.214], [1.335, 4.99, 4.626], [8.944, 5.071, 8.342], [2.962, 9.594, 1.667], [8.118, 8.991, 1.924], [4.867, 4.328, 1.141], [5.849, 4.419, 8.791], [0.908, 5.789, 7.928], [7.851, 7.809, 8.04], [10.39, 2.896, 2.657], [3.828, 1.064, 3.464], [5.4, 7.748, 1.6], [5.992, 9.96, 8.499], [8.84, 7.861, 11.114], [5.379, 10.359, 2.834], [1.478, 11.421, 9.472], [1.682, 6.917, 10.548], [6.301, 6.603, 10.798], [5.179, 2.503, 10.601], [6.548, 9.774, 5.887], [2.525, 2.32, 9.547], [10.857, 6.662, 2.687], [7.439, 0.461, 3.971], [8.29, 7.224, 4.692], [0.005, 8.439, 8.319], [10.425, 9.241, 3.65], [0.305, 3.501, 8.684], [1.972, 4.4, 0.162], [4.745, 7.396, 8.348], [5.421, 1.547, 8.011], [3.517, 8.448, 4.253], [1.912, 3.036, 2.67], [10.4, 6.608, 6.336], [4.082, 3.697, 6.876], [11.169, 0.281, 7.525], [9.064, 3.572, 11.36], [3.394, 4.953, 9.183], [8.602, 4.535, 5.503], [6.303, 5.761, 6.415], [7.934, 0.453, 6.913], [10.541, 0.66, 4.588], [1.633, 0.862, 0.792], [3.801, 10.863, 5.591], [0.833, 7.822, 4.939], [9.363, 9.502, 6.171], [4.194, 5.234, 4.062]]}}, "run_times": ["melt and quench on the learned potential PET-MAD-S 1.6 (with VASP's single points, to correct its pressure), 6 runs (101 atoms): 5,491 to 16,414 s each on 4 vCPUs (AMD EPYC, Intel Xeon).", "r²SCAN+rVV10 relaxation in VASP, 6 runs (101 atoms): 766 to 2,063 s each on 16 vCPUs (AMD EPYC, Intel Xeon).", "r²SCAN response to a field in VASP, 4 runs (101 atoms): 2,119 to 4,916 s each on 16 vCPUs (AMD EPYC, Intel Xeon).", "r²SCAN response to a field in VASP (again, by damped steps, as the Born charges had missed their sum rule), 2 runs (101 atoms): 3,139 to 5,193 s each on 16 vCPUs (AMD EPYC).", "r²SCAN+rVV10 force constants in VASP, 4 runs (101 atoms): 1,765 to 1,999 s each on 16 vCPUs (AMD EPYC, Intel Xeon).", "r²SCAN+rVV10 elastic constants in VASP, 6 runs (101 atoms): 2,030 to 3,718 s each on 16 vCPUs (AMD EPYC, Intel Xeon).", "HSE06 levels in VASP, 4 runs (101 atoms): 314 to 878 s each on 16 vCPUs (AMD EPYC).", "r²SCAN optical spectrum in VASP, 4 runs (101 atoms): 855 to 2,179 s each on 16 vCPUs (AMD EPYC, Intel Xeon)."]}